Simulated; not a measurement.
{"formula": "CuAlS2", "space_group": "I-42d", "property": "point defect", "of": {"defect": "N on S's site"}, "method": {"name": "r²SCAN supercell at one k-point, searched from several starting structures in PBEsol, corrected for its size, and set against HSE06's band edges", "program": "VASP 6.6.1, with our DFT code for the band edges and the permittivity, and pydefect 0.10.1 for the correction", "known_error": "Twenty-four acceptors' levels were 0.26 eV from measured ones on average, and mostly too deep; formation energies were 0.5 eV off for Schottky and Frenkel pairs, nearly all in halides, and a like calculation of neutral oxygen vacancies was 0.8 eV off."}, "notes": ["Charges from +1 to −1 were calculated, in a supercell of 48 atoms whose images lie 9.9 Å apart. There, at one mean-value k-point, away from Γ, VASP relaxed six defect structures with PBEsol, and then, with r²SCAN, the best at each charge that the defect held. A relaxation stops, often at its first step in the second functional, once it is predicted to gain under 4 meV more in the first or 8 meV in the second, and that gain is counted. One that runs out of steps may have up to 50 meV left. The size correction (after Kumagai and Oba) uses a static permittivity of 7.8 to 8.1 by axis.", "The remaining notes are on the crystal's structure and ground state.", "r²SCAN puts Cu's and Ag's filled d levels too high, so such a compound's gap is typically 0.6 to 1.1 eV too narrow, and can close."], "caution": "Some of these results are doubtful; see the notes after them.", "structure": {"cell": {"a": 5.294, "c": 10.478}, "sites": [["Cu", "4a", 0, 0, 0], ["Al", "4b", 0, 0, 0.5], ["S", "8d", 0.2568, 0.25, 0.125]], "relaxed_in": "r²SCAN", "starting_structure": "a measured one from the Crystallography Open Database"}, "values": {"host_band_gap_eV": 3.16, "stable_charges": [0, -1], "transition_levels": [{"charges": "0/-1", "above_valence_band_eV": 1.01, "below_conduction_band_eV": 2.14}], "formation_energy_with_fermi_level_at_valence_band_top_eV": {"0": 1.8, "-1": 2.81}, "formation_energy_with_fermi_level_in_mid_gap_eV": 1.24, "growth_for_these_energies": {"favours_the_defect": "most", "chemical_potentials_from_elements_at_0_K_eV": {"N": -1.03, "S": -0.83}, "in_equilibrium_with": ["elemental Cu", "N₂ gas at 1000 K and 1 bar", "solid AlN from the Materials Project"]}, "unpaired_electrons": {"0": 1, "-1": 0}}, "ground_state": {"method": "r²SCAN", "program": "our DFT code", "energy_above_hull_meV_per_atom": 0, "magnetic_order": "none"}, "notes_on_the_results": {"notes": ["Aligned by the mean electrostatic potential, HSE06's valence-band top lies 0.82 eV below r²SCAN's, and its conduction-band bottom 0.04 eV above r²SCAN's, whose gap is 2.30 eV with the supercell's settings. Unless it is said below, a deep level stays put while those edges move, so its depth changes by that edge's shift.", "At a charge of −1, it has 2 Al at 1.82 Å and 2 Cu at 2.00 Å, where S had 2 Al at 2.26 Å and 2 Cu at 2.31 Å. At a charge of 0, with one unpaired electron and 43% of the atoms' spin on two Cu, it has 2 Al at 1.83 Å and 2 Cu at 1.99 Å, where S had 2 Al at 2.26 Å and 2 Cu at 2.31 Å.", "The following capture's numbers are only for information, and aren't settled, since its level may in truth be shallow. At a charge of 0 the defect can capture an electron from the conduction-band bottom, which frees 2.14 eV. The atoms then move, by 0.8 amu^½ Å in mass-weighted distance, and give 0.10 eV to phonons, so the emission peaks at 2.04 eV. Of that relaxation, 0.07 eV is the correction for the cell's size, mostly for the ions' polarisation beyond it. The motion and its forces are only those within the cell. They relax too little within the cell for the phonons' energy to be told from noise, but by a classical estimate the band is 0.17 eV wide at half its height at 300 K. As it came, that energy is 48 meV, for a Huang–Rhys factor of 2.1, which is only for information. The two states' parabolas cross 10.5 eV up, which is the classical barrier to capture without light. Any error in HSE06's gap passes into these energies.", "With the Fermi level at the valence-band top, the formation energy is 3.06 eV at a charge of +1. By these runs that charge is never stable, and in a larger cell the defect may not keep it.", "N₂ is taken as no richer than at 1000 K and 1 bar, and all else is at 0 K. With the Fermi level less than 0.34 eV below the conduction-band bottom its energy is below zero, so it would form until it had pushed the Fermi level back.", "The depth of the level (0/−1) is nearly all the valence-band top's move to HSE06's and the size correction, so it may in truth be shallow. Only the nearest neighbours are listed, so longer bonds may be left out. HSE06 often makes so wide a gap too narrow, by a few tenths of an eV or, in the widest, by over 2 eV, so levels may lie further from one edge or both than is given, and one just inside the true gap may be missed. The edges' error also passes into the formation energies of charged states, and of those with a shallow or localised carrier."]}, "run_times": {"this_property": ["Our DFT code, r²SCAN single point (8 atoms, 75 k-points): 2 s on 4 vCPUs (AMD EPYC).", "Our DFT code, HSE06 single point with band energies (8 atoms, 75 k-points, bands at 2 k-points): 17 s on 16 vCPUs (AMD EPYC).", "Our DFT code, r²SCAN single point with band energies (8 atoms, 147 k-points, bands at 4 k-points): 3 s on 4 vCPUs (AMD EPYC).", "Our DFT code, r²SCAN DFPT Γ-point phonons, permittivity and Born charges with their ground state (8 atoms, 5×5×5 k-mesh, 6×6×6 k-mesh for the field's response in a reduced basis): 66 s on 16 vCPUs (AMD EPYC).", "pydefect, finite-size charge corrections, 13 runs: 2 s each on 4 vCPUs (Intel Xeon), summing to 26 s.", "Its runs, timed or not, include those on the perfect crystal, and any on an element, but not those behind its hull of competing phases."]}}